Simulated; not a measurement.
{"formula": "Co5MnS8", "space_group": "F-43m", "property": "magnetic ground state among collinear orders", "method": {"name": "r²SCAN", "program": "dft", "known_error": "On insulators without a U in our tests, it told rightly whether a magnet has a net moment or is an antiferromagnet in 124 of 135, missed measured ordered moments by 0.4 μB on average, and gave an order to 9 of 22 that really have none. Its competing phases and elements may have used one too. Put on one zero, their energies agreed within 0.13 meV per atom in nine of ten, but about one magnetic run in fifty ended in another state."}, "notes": ["The moments are spins alone, and a site's is that within a sphere whose radius is about 0.4 of its atom's shortest bond.", "A label such as Co1 counts that element's sites, in the structure's order.", "r²SCAN's large moments can open a gap in a chalcogenide or pnictide of Fe, Co or Ni that is really a metal, as FeSe is, though a real gap may also be over twice as wide."], "caution": "Some of these results are doubtful; see the notes after them.", "structure": {"cell": {"a": 9.547}, "sites": [["Co", "4a", 0, 0, 0], ["Co", "16e", 0.6252, 0.6252, 0.6252], ["Mn", "4c", 0.25, 0.25, 0.25], ["S", "16e", 0.3898, 0.3898, 0.3898], ["S", "16e", 0.8626, 0.8626, 0.8626]], "relaxed_in": "r²SCAN", "starting_structure": "a calculated one from the Alexandria database"}, "values": {"magnetic_order": "ferrimagnetic", "kind_of_order_is_decided_in_this_method": true, "net_moment_μB_per_formula_unit": 2.0, "magnetisation_T": 0.11, "site_moments_μB": {"Co1": -2.1, "Co2": 0.06, "Mn": 3.81, "S1": -0.05}, "list_of_orders": [{"order": "the ground state's order (spins opposed in all of the Co1–Mn pairs at 4.15 Å and none of the Co1–Co1 pairs at 6.77 Å)", "energy_meV_per_magnetic_atom": -93}, {"order": "spins opposed in 3/4 of the Co1–Mn pairs at 4.15 Å and half of the Co1–Co1 pairs at 6.77 Å", "energy_meV_per_magnetic_atom": -57}, {"order": "spins opposed in half of the Co1–Mn pairs at 4.15 Å and 2/3 of the Co1–Co1 pairs at 6.77 Å", "energy_meV_per_magnetic_atom": -52}, {"order": "parallel spins", "energy_meV_per_magnetic_atom": 0}]}, "ground_state": {"method": "r²SCAN", "program": "dft", "energy_above_hull_meV_per_atom": 9}, "notes_on_the_results": {"notes": ["By their coarse meshes of k-points, the list's energies can be several meV off.", "Spins are opposed in all of the Co1–Mn pairs at 4.13 Å.", "This is the lowest state found from 11 collinear starts. The list's distances and energies, per magnetic atom, are from rougher runs with fewer k-points, on the structure relaxed from parallel spins. With the two compared states relaxed and with the full k-points, this state lies 98 meV per magnetic atom below parallel spins. The list leaves out further states, from −45 up. The atoms that count as magnetic here are 1/5 of the Co and all of the Mn."]}}